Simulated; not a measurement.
{"formula": "Ca6CuIn5", "space_group": "Cmmm", "property": "plasma frequency and Fermi velocity", "method": {"name": "r²SCAN", "program": "The DFT code and BoltzTraP2 26.3.1", "known_error": "In our tests on 28 metals, its plasma frequencies missed the measured ones by 13% in the median and were mostly too high, most of all in the magnets Fe and FeSn, at 1.7 and 2.6 times the measured."}, "notes": ["The sums over the Fermi surface are at 300 K, without spin–orbit coupling. The plasma frequency is Drude's, unscreened. All electrons are taken to have one mean free path λ, which isn't calculated. Correlations that make electrons heavier are left out."], "caution": "Some of these results are doubtful; see the notes after them.", "values": {"plasma_frequency_eV": 5.06, "rms_fermi_velocity_1e5_m_per_s": 7.02, "resistivity_times_mean_free_path_1e-16_ohm_m2": 14.7, "lowest_plasma_frequency_eV": 4.52, "highest_plasma_frequency_eV": 5.31, "resistivity_times_mean_free_path_along_best_axis_1e-16_ohm_m2": 13.5, "resistivity_times_mean_free_path_along_worst_axis_1e-16_ohm_m2": 17.8}, "structure": {"cell": {"a": 5.343, "b": 16.055, "c": 7.65}, "sites": [["Ca", "4k", 0, 0, 0.2388], ["Ca", "8n", 0, 0.3401, 0.2456], ["Cu", "2b", 0.5, 0, 0], ["In", "2c", 0.5, 0, 0.5], ["In", "4i", 0, 0.1724, 0], ["In", "4j", 0, 0.1702, 0.5]], "relaxed_in": "r²SCAN", "starting_structure": "a calculated one from the Alexandria database"}, "ground_state": {"method": "r²SCAN", "program": "dft", "energy_above_hull_meV_per_atom": 47, "magnetic_order": "none"}, "notes_on_the_results": {"notes": ["The plasma frequency is 5.31 eV along b, 5.30 along a and 4.52 along c, with a root mean square of 5.06. On their own k-mesh, these sums have 0.54 states per eV and atom at the Fermi level.", "The resistivity times λ is 13.5 × 10⁻¹⁶ Ω m² along a, 13.6 along b and 17.8 along c, with a harmonic mean of 14.7.", "A check of the slopes at some points suggests that the interpolation makes the plasma frequency about 3% too low."]}, "run_times": {"this_property": ["r²SCAN single point with band energies, 24 runs (12 atoms, 144 k-points): from 13 s (bands at 50 k-points) to 1.8 min (bands at 1,704 k-points) on 16 vCPUs (AMD EPYC), summing to 21 min.", "BoltzTraP2, band interpolation and Boltzmann transport, 5 runs (12 atoms, 8 bands): from 5 s (50 irreducible k-points) to 23 s (1,881 irreducible k-points) on 4 vCPUs (AMD EPYC), summing to 52 s.", "BoltzTraP2, band interpolation and Boltzmann transport, 2 runs (12 atoms, 8 bands): 2.6 min (5,484 irreducible k-points) and 18 min (15,334 irreducible k-points) on 32 vCPUs (AMD EPYC).", "Together these used 17 vCPU-hours."]}}